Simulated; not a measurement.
{"formula": "Sr2RhSbO6", "space_group": "P2_1/c", "property": "point defect", "of": {"defect": "Ni on Rh's site"}, "method": {"name": "HSE06 supercell at one k-point, with the atoms held where r²SCAN left them after a search in PBEsol, and corrected for its size", "program": "VASP 6.6.1, with our DFT code for the band gap and the permittivities, and pydefect 0.10.1 for the correction", "known_error": "Twelve levels of V to Ni in five semiconductors, none an oxide or halide, lay 0.2 eV too near the valence band on average and up to 0.75."}, "notes": ["Charges from +1 to −3 were calculated, in a supercell of 80 atoms whose images lie 11.2 Å apart. There, at one mean-value k-point, away from Γ, VASP relaxed 24 defect structures with PBEsol, and then, with r²SCAN, the best at each charge that the defect held. A relaxation stops, often at its first step in the second functional, once it is predicted to gain under 4 meV more in the first or 8 meV in the second, and that gain is counted. One that runs out of steps may have up to 50 meV left. The size correction (after Kumagai and Oba) uses a static permittivity of 14.4 to 15.7 by axis.", "Where Ni has a partly filled d or f shell, its levels are less sure, since its structures and spins come from semilocal functionals, and a hybrid too can misplace such a shell.", "Only the nearest neighbours are listed, so longer bonds may be left out."], "caution": "Some of these results are doubtful; see the notes after them.", "structure": {"cell": {"a": 5.649, "b": 5.61, "c": 9.743, "beta": 125.35}, "sites": [["Sr", "4e", 0.2438, 0.0292, 0.7491], ["Rh", "2a", 0, 0, 0], ["Sb", "2d", 0.5, 0, 0.5], ["O", "4e", 0.1867, 0.2125, 0.464], ["O", "4e", 0.253, 0.7211, 0.464], ["O", "4e", 0.3238, 0.0086, 0.255]], "relaxed_in": "r²SCAN", "starting_structure": "a calculated one from the Alexandria database"}, "values": {"host_band_gap_eV": 2.03, "stable_charges": [0, -1], "further_charges_may_be_stable": true, "transition_levels": [{"charges": "0/-1", "above_valence_band_eV": null, "below_conduction_band_eV": null}]}, "ground_state": {"method": "r²SCAN", "program": "our DFT code", "energy_above_hull_meV_per_atom": 19, "magnetic_order": "none"}, "notes_on_the_results": {"notes": ["VASP then ran HSE06 on four of the defect's structures and on the perfect cell, with the atoms held. Those are the states that were stable in r²SCAN or might become so, with any other spin that lay lowest in PBEsol but that neither of the two could hold, and the hybrid hasn't tested any other charge. The valence-band top is the perfect cell's highest level, moved by r²SCAN's step from its k-point to the true top, and the gap of 2.0 eV is HSE06's by our DFT code. These values leave out spin–orbit coupling, which narrows the ground state's gap by 0.04 eV.", "As the Fermi level rises through the gap, the defect's charge goes from 0 to −1. (0/−1) isn't settled: at a charge of 0, a further hole may well be held like the one before it, but this method can't show by how much. It isn't known whether the defect can turn positive.", "Counting from the valence-band top, the study from r²SCAN's energies, in the same gap, has (0/−1) not settled.", "At a charge of −1, with two unpaired electrons and 87% of the atoms' spin on one Ni, it has 6 O at 2.07 Å, where Rh had 6 O at 2.07 Å.", "In HSE06 some of the charge is in a band at a charge of +1, 0 and −3, so those are left out.", "These further numbers aren't settled. States at a charge of +1 and 0 aren't counted, since some of the charge is in a band. If they are counted, then by HSE06's own states, at +1, 0, −1 and −3, (+1/0) lies 0.16 eV above the valence-band top, and (0/−1) lies 0.18 eV above the valence-band top. The energy of so spread a hole depends on the cell. At its one k-point, the perfect crystal's highest filled level lies 0.10 eV below the valence-band top, and the hole gains up to 0.13 eV by exchange with itself.", "The remaining notes are on the crystal's structure and ground state.", "In our tests on compounds of Rh, Ir, Pd, Pt or Au with oxygen or a halogen, so narrow a gap in r²SCAN was typically 45 to 65% narrower than HSE06's, which may itself be too wide."]}, "run_times": {"this_property": ["Our DFT code, r²SCAN single point (20 atoms, 36 k-points): 11 s on 4 vCPUs (Intel Xeon).", "Our DFT code, HSE06 single point with band energies (20 atoms, 75 k-points, bands at 1 k-point): 3.1 min on 16 vCPUs (Intel Xeon).", "Our DFT code, r²SCAN single point with band energies (20 atoms, 80 k-points, bands at 4 k-points): 16 s on 4 vCPUs (Intel Xeon).", "Our DFT code, r²SCAN DFPT Γ-point phonons, permittivity and Born charges with their ground state (20 atoms, 96 k-points, further k-points of its own for the field's response): 2.6 min on 16 vCPUs (Intel Xeon).", "pydefect, finite-size charge corrections, 28 runs: 2 to 4 s each on 4 vCPUs, summing to 71 s.", "Its runs, timed or not, include those on the perfect crystal, and the semilocal search for the defect's structures."]}}